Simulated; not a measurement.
{"formula": "K3Cd2PtO6", "space_group": "C2/m", "property": "relaxed structure and formation energy", "method": {"name": "r²SCAN", "program": "our DFT code", "known_error": "On oxides and halides in our tests, it missed measured formation enthalpies by 0.07 eV per atom and volumes by 1% on average. Its competing phases and elements may have used any of our builds. Put on one zero, their energies agreed within 0.13 meV per atom in nine of ten, but about one magnetic run in fifty ended in another state."}, "notes": ["A learned potential took the relaxation's first steps, and DFT finished it. No distortion of lower symmetry was looked for, except any that an order of spins or orbitals brings, so the crystal may be unstable against one.", "The values with spin–orbit coupling rest on a further run, with no atom moved and the spins started along c. All the others leave it out. In our tests on six compounds, our DFT code and VASP differed by 0.01 eV per atom on average in the coupling's effect on the formation energy.", "The hull is built from a list of measured and predicted phases of these elements, in the same method. Most of those were relaxed by a learned potential and then loosely by DFT, which in a few left the potential's cell as it was.", "In our tests the cohesive energies of 22 transition metals missed by 0.4 eV per atom on average, and a compound carries its elements' errors in proportion.", "The states at the Fermi level are averaged over about 0.1 eV.", "A label such as K1 counts that element's sites, in the structure's order.", "The formation energy is relative to bcc K, hcp Cd, fcc Pt and O₂ molecules.", "Our list of phases has no other structure of this formula, so none was compared.", "Without a U, r²SCAN can turn an insulating oxide or halide with moments into a metal.", "The magnetic orders were compared without spin–orbit coupling, which is strong on Pt, and can change which is lowest.", "r²SCAN can give a metal moments that are too large, or that the real one lacks, and can choose the wrong order."], "caution": "Some of these results are doubtful; see the notes after them.", "values": {"formation_energy_eV_per_atom": -1.248, "energy_above_hull_meV_per_atom": 0, "cohesive_energy_eV_per_atom": 3.53, "band_gap_eV": 0.0, "states_at_fermi_level_per_eV_per_atom": 0.39, "unenhanced_sommerfeld_coefficient_mJ_per_K2_per_mol_of_atoms": 0.93, "density_g_per_cm3": 6.08, "volume_Å3_per_atom": 14.41, "magnetic_order": "ferromagnetic", "kind_of_order_is_decided_in_this_method": false, "net_moment_μB_per_formula_unit": 1.0, "formation_energy_with_spin_orbit_eV_per_atom": -1.26, "band_gap_with_spin_orbit_eV": 0.0, "states_at_fermi_level_with_spin_orbit_per_eV_per_atom": 0.54, "dimensions_of_bonding": 3, "is_polar": false, "nearest_neighbours_Å": {"Pt–O": 2.02, "Cd–O": 2.33, "K–O": 2.61}, "neighbours": {"K1": "6 O (4 at 2.61 and 2 at 2.87 Å) [KO₆ octahedron, angles 69 to 111°]", "K2": "6 O (2 at 2.63, 2 at 2.64 and 2 at 2.82 Å)", "Cd": "6 O (2 at 2.33 and 4 at 2.34 Å) [CdO₆ octahedron, angles 72 to 100°]", "Pt": "6 O at 2.02 Å [PtO₆ octahedron, angles 86 to 94°]", "O1": "1 Pt at 2.02 Å, 2 Cd at 2.34 Å and 3 K (2 at 2.64 and 1 at 2.87 Å)", "O2": "1 Pt at 2.02 Å, 2 Cd at 2.33 and 2.34 Å and 3 K (1 at 2.61, 1 at 2.63 and 1 at 2.82 Å)"}, "shortest_distances_of_other_pairs_Å": {"K–K": 3.29, "Cd–Cd": 3.34, "Cd–Pt": 3.35, "K–Cd": 3.51, "K–Pt": 3.53}, "lowest_mixture_of_other_formulas": [{"formula": "K3PtO4", "space_group": "I4/mmm", "share_of_atoms": 0.667, "formation_energy_eV_per_atom": -1.234, "structure_is_from": "Alexandria"}, {"formula": "CdO", "space_group": "Fm-3m", "share_of_atoms": 0.333, "formation_energy_eV_per_atom": -1.257, "structure_is_from": "the Materials Project"}], "energy_above_that_mixture_meV_per_atom": -6}, "structure": {"cell": {"a": 5.814, "b": 10.06, "c": 6.223, "beta": 108.2}, "sites": [["K", "2a", 0, 0, 0], ["K", "4g", 0, 0.3267, 0], ["Cd", "4h", 0, 0.166, 0.5], ["Pt", "2d", 0, 0.5, 0.5], ["O", "4i", 0.2716, 0, 0.687], ["O", "8j", 0.2082, 0.3538, 0.6841]], "relaxed_in": "r²SCAN", "before_relaxation": {"source": "a calculated one from the Alexandria database", "space_group": "C2/m", "cell": {"a": 5.925, "b": 10.247, "c": 6.302, "beta": 108.42}, "sites": [["K", "2a", 0, 0, 0], ["K", "4g", 0, 0.3286, 0], ["Cd", "4h", 0, 0.1662, 0.5], ["Pt", "2d", 0, 0.5, 0.5], ["O", "4i", 0.2723, 0, 0.6861], ["O", "8j", 0.2078, 0.3542, 0.6847]]}}, "notes_on_the_results": {"notes": ["Through its 6 O, Cd shares edges with 3 Cd and 3 Pt. Through its 6 O, Pt shares edges with 6 Cd. That count leaves out K.", "The relaxed crystal is itself among the listed phases, one from Alexandria.", "The magnetic order is undecided, since the lowest states are too close to rank with confidence.", "Its Fermi level lies about 0.3 eV below a gap of about 2.4 eV, with 1 hole between them for every 12 atoms.", "Spin–orbit coupling takes its largest spin moment from 0.31 to 0.21 μB."]}, "run_times": {"relaxation_and_ground_state": ["The learned potential PET-MAD, first guess at the structure, which DFT may not use (12 atoms): 8 s on 4 vCPUs (Intel Xeon).", "Our DFT code, r²SCAN single point, 2 runs (12 atoms): 13 s (180 k-points, light settings) and 18 s (63 k-points, spin-polarised) on 4 vCPUs (Intel Xeon).", "Our DFT code, r²SCAN single point, 12 runs (spin-polarised): from 8 s (12 atoms, 180 k-points, light settings) to 49 s (24 atoms, 288 k-points) on 16 vCPUs, summing to 3.9 min.", "Our DFT code, r²SCAN relaxation (12 atoms, 240 k-points, spin-polarised, 5 steps): 35 s on 16 vCPUs (Intel Xeon).", "Our DFT code, r²SCAN single point with band energies, 2 runs (12 atoms, 576 k-points, spin-polarised): 27 s (bands at 13 k-points) and 58 s (bands at 398 k-points) on 16 vCPUs (Intel Xeon).", "Our DFT code, r²SCAN single point with density of states (12 atoms, 5×5×5 k-mesh, 10×10×10 k-mesh for the density of states, spin-polarised): 10 s on 16 vCPUs (AMD EPYC).", "Our DFT code, r²SCAN+SOC single point with density of states (12 atoms, 5×5×5 k-mesh, 10×10×10 k-mesh for the density of states): 78 s on 16 vCPUs (Intel Xeon).", "Together these used 2.0 vCPU-hours."]}}